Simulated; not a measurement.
{"formula": "PtAgSb", "space_group": "F-43m", "property": "relaxed structure and formation energy", "method": {"name": "r²SCAN", "program": "our DFT code", "known_error": "On compounds other than oxides and halides in our tests, it missed measured formation enthalpies by 0.06 eV per atom and volumes by 1.6% on average. Its competing phases and elements may have used any of our builds. Put on one zero, their energies agreed within 0.13 meV per atom in nine of ten, but about one magnetic run in fifty ended in another state."}, "notes": ["A learned potential took the relaxation's first steps, and DFT finished it. No distortion of lower symmetry was looked for, except any that an order of spins or orbitals brings, so the crystal may be unstable against one.", "The values with spin–orbit coupling rest on a further run, with no atom moved. All the others leave it out. In our tests on six compounds, our DFT code and VASP differed by 0.01 eV per atom on average in the coupling's effect on the formation energy.", "The hull is built from a list of measured and predicted phases of these elements, in the same method. Most of those were relaxed by a learned potential and then loosely by DFT, which in a few left the potential's cell as it was.", "In our tests the cohesive energies of 22 transition metals missed by 0.4 eV per atom on average, and a compound carries its elements' errors in proportion.", "The states at the Fermi level are averaged over about 0.1 eV.", "The formation energy is relative to fcc Pt, fcc Ag and rhombohedral Sb.", "Our list of phases has no other structure of this formula, so none was compared."], "structure": {"cell": {"a": 6.315}, "sites": [["Pt", "4a", 0, 0, 0], ["Ag", "4c", 0.25, 0.25, 0.25], ["Sb", "4d", 0.75, 0.75, 0.75]], "relaxed_in": "r²SCAN", "before_relaxation": {"source": "a calculated one from the Alexandria database", "space_group": "F-43m", "cell": {"a": 6.374}, "sites": [["Pt", "4a", 0, 0, 0], ["Ag", "4c", 0.25, 0.25, 0.25], ["Sb", "4d", 0.75, 0.75, 0.75]]}}, "values": {"formation_energy_eV_per_atom": -0.195, "energy_above_hull_meV_per_atom": 100, "cohesive_energy_eV_per_atom": 3.89, "band_gap_eV": 0.0, "states_at_fermi_level_per_eV_per_atom": 0.46, "unenhanced_sommerfeld_coefficient_mJ_per_K2_per_mol_of_atoms": 1.08, "density_g_per_cm3": 11.2, "volume_Å3_per_atom": 20.98, "magnetic_order": "none", "formation_energy_with_spin_orbit_eV_per_atom": -0.169, "band_gap_with_spin_orbit_eV": 0.0, "states_at_fermi_level_with_spin_orbit_per_eV_per_atom": 0.47, "dimensions_of_bonding": 3, "is_polar": false, "nearest_neighbours_Å": {"Pt–Ag": 2.73, "Pt–Sb": 2.73}, "neighbours": {"Pt": "4 Ag at 2.73 Å and 4 Sb at 2.73 Å", "Ag": "4 Pt at 2.73 Å and 6 Sb at 3.16 Å", "Sb": "4 Pt at 2.73 Å and 6 Ag at 3.16 Å"}, "lowest_mixture_of_other_formulas": [{"formula": "PtAg7", "space_group": "Fm-3m", "share_of_atoms": 0.381, "formation_energy_eV_per_atom": -0.026, "structure_is_from": "Alexandria"}, {"formula": "PtSb2", "space_group": "Pa-3", "share_of_atoms": 0.321, "formation_energy_eV_per_atom": -0.53, "structure_is_from": "the Materials Project"}, {"formula": "Pt3Sb2", "space_group": "R32", "share_of_atoms": 0.298, "formation_energy_eV_per_atom": -0.387, "structure_is_from": "our own calculations"}], "energy_above_that_mixture_meV_per_atom": 100}, "notes_on_the_results": {"notes": ["No lower state came from starting with parallel or opposed spins."]}, "run_times": {"relaxation_and_ground_state": ["The learned potential PET-MAD, first guess at the structure, which DFT may not use (3 atoms): 12 s on 4 vCPUs (AMD EPYC).", "Our DFT code, r²SCAN single point, 7 runs: from 5 s (3 atoms, 8×8×8 k-mesh, spin-polarised, light settings) to 19 s (6 atoms, 256 k-points, spin-polarised, light settings) on 4 vCPUs (Intel Xeon), summing to 73 s.", "Our DFT code, r²SCAN relaxation, 2 runs (3 atoms): 8 s (9×9×9 k-mesh, 2 steps) and 23 s (15×15×15 k-mesh, 4 steps) on 4 vCPUs (Intel Xeon).", "Our DFT code, r²SCAN single point with band energies (3 atoms, 9×9×9 k-mesh, bands at 132 k-points): 10 s on 4 vCPUs (Intel Xeon).", "Our DFT code, r²SCAN single point with density of states (3 atoms, 13×13×13 k-mesh): 11 s on 4 vCPUs (Intel Xeon).", "Our DFT code, r²SCAN+SOC single point with density of states (3 atoms, 13×13×13 k-mesh): 8 s on 16 vCPUs (Intel Xeon).", "Together these used 11 vCPU-minutes."]}}